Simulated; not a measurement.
{"formula": "Na2CaLaF8", "space_group": "Pmmm", "property": "Bader charges", "method": {"name": "r²SCAN, with Bader's analysis of the density", "program": "our DFT code", "known_error": "In our tests on over 100 crystals, our DFT code's and VASP's mean charges of an element differed by 0.01 e in the median, and by about 0.3 e at most, in perchlorates, where our DFT code's match a calculation with all the electrons."}, "notes": ["Sites are numbered by element in the order of the structure's list, and are given only where an element's atoms differ by 0.05 e or more.", "A Bader charge is not an oxidation state: in a salt it's usually smaller, and in an alloy it also counts how the atoms share the space.", "Our own script averages the atoms' charges, and gives any maximum of the density on a bond between two like atoms of a non-metal or metalloid to those atoms.", "Electrons between the atoms, as in an electride, count as an atom's unless the density has a maximum there.", "The remaining notes are on the crystal's structure and ground state.", "r²SCAN can give a metal moments that are too large, or that the real one lacks, and can choose the wrong order."], "caution": "The crystal's structure or ground state is in some doubt; see the notes after the results.", "structure": {"cell": {"a": 4.037, "b": 5.264, "c": 7.973}, "sites": [["Na", "2q", 0, 0, 0.2453], ["Ca", "1f", 0.5, 0.5, 0], ["La", "1h", 0.5, 0.5, 0.5], ["F", "2m", 0, 0.2687, 0], ["F", "2n", 0, 0.2501, 0.5], ["F", "4v", 0.5, 0.2533, 0.2444]], "relaxed_in": "r²SCAN", "starting_structure": "a calculated one from the Alexandria database"}, "values": {"mean_charges_e": {"Na": 0.91, "Ca": 1.7, "La": 2.36, "F": -0.74}, "charges_of_unlike_sites_e": {"F1": -0.64, "F2": -0.81, "F3": -0.74}, "mean_basin_volumes_Å3": {"Na": 8.2, "Ca": 11.4, "La": 17.8, "F": 15.4}}, "ground_state": {"method": "r²SCAN", "program": "our DFT code", "energy_above_hull_meV_per_atom": 69, "magnetic_order": "ferromagnetic", "kind_of_order_is_decided_in_this_method": false}, "notes_on_the_results": {"notes": ["The remaining notes are on the crystal's structure and ground state.", "The magnetic order is undecided, since the lowest states are too close to rank with confidence.", "The ground state's Fermi level lies about 0.4 eV below a gap of about 6.8 eV, with 1 hole between them for every 12 atoms. The crystal's carriers and moments are those of holes in its anions' p bands. A functional without exact exchange spreads such holes too far, and so can a hybrid on the same symmetric structure. A real crystal would probably trap them, on single anions or in bonds between two, and not be a magnetic metal."]}, "run_times": {"this_property": ["Our DFT code, r²SCAN single point with Bader charges (12 atoms, 504 k-points, spin-polarised): 40 s on 16 vCPUs (Intel Xeon)."]}}